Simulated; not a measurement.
{"material": "amorphous Zn₅₇Ga₂₂Sn₁₂In₉ oxide", "family": "amorphous oxide semiconductors", "design": {"base": "Zn", "second": "Sn", "second_percent": 12, "third": "Ga", "third_percent": 22, "fourth": "In", "fourth_percent": 9}, "nominal_atomic_percent": {"Ga": 9.67, "In": 3.96, "O": 56.04, "Sn": 5.27, "Zn": 25.05}, "method": "One cell of this glass, which learned potentials quenched from the melt and DFT then relaxed. One cell's values scatter about the glass's. Springs kept the hot anions from pairing. So fast a quench leaves more disorder than a real glass has, and the composition may really crystallise or unmix. VASP then calculated the cells in r²SCAN+rVV10 at one k-point, without spin. A cell counts as relaxed if no force is over 0.15 eV/Å. A learned potential proposes how the ions follow a strain or a field, and directions in which it slides are pinned. That can leave one cell's modulus a fifth too high. The moduli are Voigt's averages, an upper bound. Neighbours are counted within 1.32 times the cation's usual distance to its three nearest anions, and their means are over the cations. The mean bond length averages each kind of bond's median. The formation energy is from the elements' crystals and molecules, whose runs had their own cutoff and k-meshes, with no correction. The electrons' responses are plain r²SCAN's. The spectrum is of independent electrons on a finer mesh, with the empty bands raised by HSE06's shift. Tauc's line is fitted where α is 30,000 to 200,000 per cm, and no gap is given where it ends well below the cells' lowest transitions. The index is at 633 nm, from ε∞ in a finite field, with that spectrum's dispersion.", "check_against_measurements": {"summary": "Against measurements on dense films and bulk glasses of oxides and oxynitrides, this method's mean error, and its root-mean-square error in a change, were: density 1% low and 5% (45 cases); Young's modulus 18% low and 21% (29 cases); index 1% high and 3% (34 cases); dielectric constant κ 3% low and 37% (76 cases); Tauc gap 13% low and 23% (31 cases, and 1 with no value). Over amorphous materials of all sorts, they were 1% high and 2% for 50 bond lengths, and 1% high and 13% for 53 coordination numbers. No formation energy or thermal conductivity was compared.", "properties": {"density": {"bar": "met", "least_change_taken_as_resolved": "12%"}, "Young's modulus": {"bar": "missed, with an error in a change of 21% (23% among films), against a bar of 11% and 64% for predicting no change", "least_change_taken_as_resolved": "26%"}, "refractive index": {"bar": "missed, with an error in a change of 4.1% among films, against a bar of 3.5% and 19% for predicting no change", "least_change_taken_as_resolved": "7%"}, "dielectric constant κ": {"bar": "missed, with an error in a change of 37% (45% among films), against a bar of 15% and 90% for predicting no change", "least_change_taken_as_resolved": "57%"}, "mean bond length": {"bar": "missed, with an error in a change of 2.7% among films, against a bar of 2% and 22% for predicting no change", "least_change_taken_as_resolved": "4%"}, "mean coordination number": {"bar": "missed, with an error in a change of 13% (15% among films), against a bar of 10% and 69% for predicting no change", "least_change_taken_as_resolved": "17%"}}}, "atoms_in_the_cell": {"Ga": 10, "In": 4, "O": 56, "Sn": 5, "Zn": 25}, "density_g_per_cm3": 6.054, "youngs_modulus_gpa": 111.002, "mean_coordination": 4.75, "mean_bond_length_angstrom": 2.009, "formation_energy_ev_per_atom": -1.737, "bulk_modulus_gpa": 103.906, "shear_modulus_gpa": 41.984, "failures": [], "structure_from_the_learned_potential": {"cubic_cell_side_angstrom": 10.576, "positions_angstrom": {"Ga": [[7.029, 4.365, 7.353], [5.004, 6.841, 3.144], [8.306, 1.77, 7.616], [6.502, 6.709, 0.625], [0.239, 0.643, 5.55], [6.952, 7.314, 5.92], [0.603, 2.827, 8.31], [3.87, 3.489, 7.91], [9.693, 4.667, 2.6], [2.08, 6.576, 5.811]], "In": [[1.013, 6.746, 9.117], [2.367, 9.762, 8.32], [4.399, 6.741, 8.253], [3.724, 8.668, 0.55]], "O": [[5.935, 6.256, 4.716], [2.323, 2.435, 7.933], [8.699, 7.902, 5.583], [8.263, 0.932, 1.497], [9.588, 6.8, 9.78], [2.112, 8.248, 1.842], [10.019, 6.553, 2.429], [3.546, 7.475, 6.402], [3.125, 3.131, 0.993], [4.941, 8.47, 2.363], [7.988, 5.898, 7.043], [2.571, 4.834, 5.642], [2.801, 7.916, 9.219], [7.456, 3.013, 6.141], [0.45, 2.021, 10.019], [7.167, 5.502, 9.957], [0.392, 8.984, 8.677], [5.884, 2.749, 1.168], [2.904, 0.01, 10.263], [0.018, 4.595, 8.44], [5.266, 4.85, 7.28], [9.598, 3.839, 0.878], [1.575, 1.9, 4.758], [7.824, 3.356, 8.702], [0.899, 1.245, 2.038], [4.35, 2.552, 6.314], [4.027, 0.713, 2.095], [7.594, 8.036, 1.174], [5.34, 3.535, 3.941], [6.985, 0.517, 6.918], [10.055, 2.161, 6.949], [3.099, 5.101, 8.651], [3.518, 5.738, 2.867], [1.673, 10.476, 6.552], [6.172, 7.795, 7.621], [1.553, 5.804, 0.405], [6.549, 0.819, 4.009], [0.993, 4.334, 2.721], [6.012, 5.654, 2.06], [10.178, 9.649, 0.829], [4.373, 10.083, 7.624], [3.513, 10.138, 4.431], [8.226, 3.718, 3.229], [9.306, 1.232, 4.35], [0.644, 6.87, 6.965], [6.207, 8.951, 5.189], [8.492, 0.929, 9.254], [4.857, 2.717, 9.312], [9.428, 10.238, 6.416], [0.469, 9.845, 4.039], [5.029, 7.261, 10.271], [8.542, 9.334, 3.336], [1.341, 7.219, 4.229], [5.656, 10.451, 10.304], [7.785, 8.983, 9.222], [10.112, 4.634, 4.958]], "Sn": [[9.829, 0.142, 2.618], [4.384, 1.496, 0.294], [6.208, 9.858, 8.357], [7.873, 10.128, 5.091], [1.633, 6.324, 2.351]], "Zn": [[9.841, 7.891, 3.989], [9.48, 7.762, 0.907], [5.891, 2.047, 5.357], [9.067, 2.101, 0.071], [9.508, 9.918, 9.383], [10.166, 8.543, 6.893], [2.167, 9.002, 3.666], [7.094, 2.116, 2.58], [9.916, 5.37, 6.716], [2.861, 1.386, 6.242], [6.44, 3.657, 10.112], [7.321, 9.868, 0.704], [4.537, 4.001, 2.221], [1.098, 0.29, 0.299], [9.189, 4.856, 9.844], [1.03, 3.047, 1.141], [7.859, 7.073, 8.747], [5.157, 10.159, 3.31], [2.9, 4.59, 10.412], [6.82, 4.836, 3.724], [4.34, 9.162, 5.884], [9.055, 3.038, 5.011], [4.416, 4.484, 5.356], [1.296, 3.8, 4.658], [2.518, 1.078, 3.257]]}}, "structure_relaxed_by_dft": {"cubic_cell_side_angstrom": 10.549, "positions_angstrom": {"Ga": [[7.011, 4.355, 7.344], [4.993, 6.822, 3.149], [8.284, 1.758, 7.587], [6.486, 6.685, 0.631], [0.23, 0.651, 5.544], [6.942, 7.284, 5.914], [0.61, 2.821, 8.282], [3.844, 3.466, 7.877], [9.674, 4.663, 2.613], [2.084, 6.552, 5.795]], "In": [[1.024, 6.714, 9.082], [2.352, 9.763, 8.309], [4.385, 6.719, 8.238], [3.718, 8.658, 0.547]], "O": [[5.917, 6.217, 4.723], [2.321, 2.371, 7.914], [8.694, 7.887, 5.574], [8.237, 0.928, 1.493], [9.575, 6.781, 9.745], [2.113, 8.248, 1.841], [10.0, 6.548, 2.422], [3.564, 7.44, 6.373], [3.11, 3.12, 0.983], [4.916, 8.455, 2.368], [7.972, 5.89, 7.026], [2.568, 4.802, 5.651], [2.797, 7.908, 9.181], [7.44, 3.007, 6.126], [0.432, 2.01, 9.985], [7.149, 5.488, 9.923], [0.395, 8.976, 8.67], [5.868, 2.732, 1.158], [2.895, 0.025, 10.241], [0.028, 4.592, 8.404], [5.245, 4.841, 7.275], [9.569, 3.838, 0.877], [1.571, 1.895, 4.749], [7.827, 3.352, 8.692], [0.878, 1.26, 2.034], [4.335, 2.538, 6.285], [4.01, 0.713, 2.092], [7.574, 8.01, 1.194], [5.323, 3.515, 3.925], [6.941, 0.52, 6.892], [10.036, 2.159, 6.908], [3.056, 5.087, 8.61], [3.503, 5.72, 2.866], [1.651, 10.41, 6.523], [6.15, 7.788, 7.61], [1.564, 5.799, 0.397], [6.535, 0.808, 3.996], [1.006, 4.33, 2.707], [6.0, 5.624, 2.064], [10.151, 9.624, 0.828], [4.353, 10.071, 7.609], [3.508, 10.153, 4.447], [8.209, 3.692, 3.221], [9.277, 1.229, 4.333], [0.649, 6.867, 6.946], [6.191, 8.908, 5.158], [8.438, 0.921, 9.232], [4.855, 2.708, 9.276], [9.373, 10.23, 6.421], [0.464, 9.813, 4.03], [4.988, 7.206, 10.265], [8.515, 9.303, 3.322], [1.35, 7.206, 4.216], [5.618, 10.4, 10.295], [7.758, 8.96, 9.223], [10.085, 4.645, 4.911]], "Sn": [[9.801, 0.141, 2.612], [4.37, 1.496, 0.289], [6.189, 9.84, 8.348], [7.846, 10.091, 5.072], [1.631, 6.322, 2.337]], "Zn": [[9.838, 7.875, 3.981], [9.458, 7.74, 0.894], [5.877, 2.03, 5.344], [9.033, 2.096, 0.077], [9.478, 9.899, 9.361], [10.167, 8.548, 6.873], [2.179, 8.992, 3.678], [7.072, 2.114, 2.575], [9.892, 5.375, 6.679], [2.882, 1.327, 6.193], [6.424, 3.65, 10.089], [7.305, 9.843, 0.709], [4.503, 3.98, 2.22], [1.094, 0.289, 0.306], [9.161, 4.838, 9.81], [1.015, 3.054, 1.124], [7.843, 7.062, 8.73], [5.144, 10.142, 3.305], [2.931, 4.598, 10.39], [6.808, 4.808, 3.718], [4.343, 9.137, 5.873], [9.042, 3.034, 5.005], [4.424, 4.49, 5.347], [1.305, 3.79, 4.632], [2.504, 1.1, 3.234]]}}, "run_times": ["melt and quench on the learned potential PET-MAD-S 1.6 (with VASP's single points, to correct its pressure), 6 runs (98 to 105 atoms): 1,734 to 3,322 s each on 16 vCPUs (AMD EPYC, Intel Xeon).", "r²SCAN+rVV10 relaxation in VASP, 6 runs (98 to 105 atoms): 714 to 1,609 s each on 16 vCPUs (AMD EPYC, Intel Xeon).", "r²SCAN response to a field in VASP, 4 runs (100 to 105 atoms): 1,622 to 4,188 s each on 16 vCPUs (AMD EPYC, Intel Xeon).", "r²SCAN+rVV10 force constants in VASP, 4 runs (100 to 105 atoms): 1,410 to 2,276 s each on 16 vCPUs (AMD EPYC, Intel Xeon).", "r²SCAN+rVV10 elastic constants in VASP, 6 runs (98 to 105 atoms): 2,951 to 10,696 s each on 16 vCPUs (AMD EPYC, Intel Xeon).", "HSE06 levels in VASP, 4 runs (100 to 105 atoms): 266 to 402 s each on 16 vCPUs (AMD EPYC, Intel Xeon).", "r²SCAN optical spectrum in VASP, 4 runs (100 to 105 atoms): 1,476 to 3,177 s each on 16 vCPUs (AMD EPYC, Intel Xeon)."]}